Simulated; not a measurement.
{"formula": "ZnAlAsSe", "space_group": "R3m", "property": "point defect", "of": {"defect": "In on Zn's site"}, "method": {"name": "HSE06 supercell at one k-point, with the atoms held where r²SCAN left them after a search in PBEsol, and corrected for its size", "program": "VASP 6.6.1, with our DFT code for the band gap and the permittivities, and pydefect 0.10.1 for the correction", "known_error": "Twenty donors' levels were 0.13 eV from measured ones on average, but the eight deeper than 0.1 eV were 0.3 off and the worst 1.2."}, "notes": ["Charges from +1 to −1 were calculated, in a supercell of 48 atoms whose images lie 10.6 Å apart. There, at one mean-value k-point, away from Γ, VASP relaxed ten defect structures with PBEsol, and then, with r²SCAN, the best at each charge that the defect held. A relaxation stops, often at its first step in the second functional, once it is predicted to gain under 4 meV more in the first or 8 meV in the second, and that gain is counted. One that runs out of steps may have up to 50 meV left. The size correction (after Kumagai and Oba) uses a static permittivity of 10.0.", "Only the nearest neighbours are listed, so longer bonds may be left out.", "The remaining notes are on the crystal's structure and ground state.", "The gap in r²SCAN is typically 20 to 30% too narrow, by our tests."], "caution": "Some of these results are doubtful; see the notes after them.", "values": {"host_band_gap_eV": 2.42, "stable_charges": [1, -1], "further_charges_may_be_stable": true, "transition_levels": [{"charges": "+1/-1", "above_valence_band_eV": 2.31, "below_conduction_band_eV": 0.11}]}, "structure": {"cell": {"a": 4.011, "c": 19.629}, "sites": [["Zn", "3a", 0, 0, 0], ["Al", "3a", 0, 0, 0.496], ["As", "3a", 0, 0, 0.1234], ["Se", "3a", 0, 0, 0.6205]], "relaxed_in": "r²SCAN", "starting_structure": "a calculated one, made by putting other elements into a structure from the Materials Project or the Crystallography Open Database and relaxing it with the learned potential PET-OMat"}, "ground_state": {"method": "r²SCAN", "program": "our DFT code", "energy_above_hull_meV_per_atom": 1, "magnetic_order": "none"}, "notes_on_the_results": {"notes": ["VASP then ran HSE06 on four of the defect's structures and on the perfect cell, with the atoms held. Those are the states that were stable in r²SCAN or might become so, and the hybrid hasn't tested any other charge. The valence-band top is the perfect cell's highest level, moved by r²SCAN's step from its k-point to the true top, and the gap of 2.4 eV is HSE06's by our DFT code.", "As the Fermi level rises through the gap, the defect's charge goes from +1 to −1. (+1/−1) lies 2.31 eV above the valence-band top and 0.11 eV below the conduction-band bottom. It takes more than one electron at once, but there the charge 0 lies 0.09 eV higher by a hydrogen-like estimate, so near that a negative U isn't shown.", "Counting from the valence-band top, the study from r²SCAN's energies, in the same gap, has (+1/0) at 2.12 eV; (0/−1) unsettled at 2.36 eV. That study's energy at a charge of 0 isn't plain r²SCAN's, whose self-interaction tends to spread a carrier. The trapped electron's energy is taken from its orbital, as calculated in the same structure without that carrier. Not all of that study's levels are settled.", "At a charge of +1, it has 1 As at 2.56 Å and 3 Se at 2.60 Å, where Zn had 1 As at 2.42 Å and 3 Se at 2.49 Å. At a charge of −1, it has 1 As at 2.70 Å, 2 Se at 2.74 Å, 2 Zn at 2.98 to 3.01 Å and 1 Al at 3.06 Å, where Zn had 1 As at 2.42 Å and 3 Se at 2.49 Å (of which 1 Se is now 3.61 Å away), and lies 1.4 Å off the site.", "A charge of 0 came out stable in r²SCAN, and here its energy is only an estimate, so the level that skips it may be false.", "The level (+1/−1) lies so near the conduction-band bottom that the charge −1 may not be stable. HSE06 often makes so wide a gap too narrow, by a few tenths of an eV or, in the widest, by over 2 eV, so levels may lie further from one edge or both than is given, and one just inside the true gap may be missed."]}, "run_times": {"this_property": ["Our DFT code, r²SCAN single point (4 atoms, 108 k-points): 3 s on 4 vCPUs (AMD EPYC 9R45).", "Our DFT code, HSE06 single point (4 atoms, 108 k-points): 9 s on 16 vCPUs (AMD EPYC).", "Our DFT code, r²SCAN single point with band energies (4 atoms, 196 k-points, bands at 4 k-points): 8 s on 4 vCPUs (AMD EPYC).", "Our DFT code, r²SCAN DFPT Γ-point phonons, permittivity and Born charges with their ground state (4 atoms, 196 k-points, further k-points of its own for the field's response): 57 s on 4 vCPUs (Intel Xeon 6975P-C).", "pydefect, finite-size charge corrections, 17 runs: 2 to 3 s each on 4 vCPUs (AMD EPYC), summing to 38 s.", "Its runs, timed or not, include those on the perfect crystal, and the semilocal search for the defect's structures."]}}